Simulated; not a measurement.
{"formula": "CaSiO3", "space_group": "P2_1/c", "property": "point defect", "of": {"defect": "N on O's site", "site": ["O", "4e", 0.2725, 0.1242, 0.39]}, "method": {"name": "r²SCAN supercell at one k-point, searched from several starting structures in PBEsol, relaxed in VASP, given its energies by single points in our DFT code, corrected for its size, and set against HSE06's band edges", "program": "VASP 6.6.1 for the supercells' structures, with our DFT code for their energies, our DFT code for the band edges and the permittivity, and pydefect 0.10.1 for the correction", "known_error": "Twenty-four acceptors' levels were 0.26 eV from measured ones on average, and mostly too deep; formation energies were 0.5 eV off for Schottky and Frenkel pairs, nearly all in halides, and a like calculation of neutral oxygen vacancies was 0.8 eV off. All those tests but the oxygen vacancies' had VASP's energies for the supercells, and not our DFT code's. The cells weren't relaxed again in our DFT code, which would usually change the energies only slightly. A capture's relaxation and emission peak are more sensitive to that."}, "notes": ["The remaining notes are on the crystal's structure and ground state.", "The gap in r²SCAN is typically 20 to 30% too narrow, by our tests."], "caution": "Some of these results are doubtful; see the notes after them.", "structure": {"cell": {"a": 7.075, "b": 7.32, "c": 15.417, "beta": 95.51}, "sites": [["Ca", "4e", 0.0289, 0.1246, 0.2527], ["Ca", "4e", 0.2601, 0.6266, 0.5998], ["Ca", "4e", 0.2632, 0.1218, 0.602], ["Si", "4e", 0.2306, 0.1584, 0.9075], ["Si", "4e", 0.2306, 0.5924, 0.9076], ["Si", "4e", 0.4434, 0.6238, 0.3015], ["O", "4e", 0.0346, 0.6392, 0.8494], ["O", "4e", 0.0358, 0.1124, 0.8479], ["O", "4e", 0.2337, 0.1223, 0.0092], ["O", "4e", 0.2369, 0.6278, 0.0099], ["O", "4e", 0.2725, 0.1242, 0.39], ["O", "4e", 0.2997, 0.6238, 0.2144], ["O", "4e", 0.3299, 0.1253, 0.201], ["O", "4e", 0.4063, 0.6967, 0.8644], ["O", "4e", 0.4076, 0.0556, 0.8642]], "relaxed_in": "r²SCAN", "starting_structure": "a measured one from the Crystallography Open Database"}, "values": {"host_band_gap_eV": 6.71, "stable_charges": [1, 0, -1], "transition_levels": [{"charges": "+1/0", "above_valence_band_eV": 1.26, "below_conduction_band_eV": 5.45}, {"charges": "0/-1", "above_valence_band_eV": 2.86, "below_conduction_band_eV": 3.85}], "formation_energy_with_fermi_level_at_valence_band_top_eV": {"+1": null, "0": 2.31, "-1": 5.17}, "formation_energy_with_fermi_level_in_mid_gap_eV": 1.81, "growth_for_these_energies": {"favours_the_defect": "most", "chemical_potentials_from_elements_at_0_K_eV": {"N": -1.03, "O": -3.89}, "in_equilibrium_with": ["N₂ gas at 1000 K and 1 bar", "solid Ca₈Si₅O₁₈ from the Materials Project", "solid CaSi₂O₂N₂ from the Materials Project"]}, "unpaired_electrons": {"+1": null, "0": 1, "-1": 0}, "capture_of_a_carrier": {"charge_before": 0, "captures": "electron", "zero_phonon_line_eV": 3.85, "relaxation_energy_eV": 1.49, "mean_phonon_energy_meV": 81, "huang_rhys_factor": null, "classical_barrier_to_nonradiative_capture_eV": null, "emission_peak_if_radiative_eV": 2.35, "emission_width_at_300_K_eV": 0.85}}, "ground_state": {"method": "r²SCAN", "program": "our DFT code", "energy_above_hull_meV_per_atom": 0, "magnetic_order": "none"}, "notes_on_the_results": {"notes": ["Charges from +1 to −1 were calculated, in a supercell of 120 atoms whose images lie 10.2 Å apart. There, at one mean-value k-point, away from Γ, VASP relaxed twelve defect structures with PBEsol, and then, with r²SCAN, the best at each charge that the defect held. A relaxation stops, often at its first step in the second functional, once it is predicted to gain under 4 meV more in the first or 8 meV in the second, and that gain is counted. One that runs out of steps may have up to 50 meV left. The size correction (after Kumagai and Oba) uses a static permittivity of 6.8 to 7.3 by axis. Of three sites it is on the one that is lowest at a charge of −1, by 0.79 and 0.90 eV in PBEsol. Its other charges were started only there, and on another site its levels may differ. Of the nine sites that O has, only three were calculated.", "Aligned by the mean electrostatic potential, HSE06's valence-band top lies 0.81 eV below r²SCAN's, and its conduction-band bottom 0.30 eV above r²SCAN's, whose gap is 5.60 eV with the supercell's settings. Unless it is said below, a deep level stays put while those edges move, so its depth changes by that edge's shift.", "The formation energies and levels are from single points in our DFT code with r²SCAN, at the same k-point, on the structures that VASP relaxed: the perfect cell's and the defect's at charges of +1, 0 and −1. The elements' energies are our DFT code's too, as the chemical potentials are. The structures, the spins, the orbitals that decide which states count and the relaxation that follows a capture are VASP's. So are r²SCAN's own gap and band edges above, and the energy by which the perfect crystal traps a carrier, which therefore compares only roughly with the energies here.", "At a charge of −1, it has 2 Si at 1.64 Å, where O had 2 Si at 1.64 Å, and lies 0.3 Å off the site. At a charge of 0, with one unpaired electron and 70% of the atoms' spin on one N, it has 2 Si at 1.71 Å, where O had 2 Si at 1.64 Å, and lies 0.3 Å off the site. At a charge of +1, with two unpaired electrons and 64% of the atoms' spin on one N, it has 2 Si at 1.76 Å, where O had 2 Si at 1.64 Å.", "At a charge of 0 the defect can capture an electron from the conduction-band bottom, which frees 3.85 eV. The atoms then move, by 3.6 amu^½ Å in mass-weighted distance, and give 1.49 eV to phonons, so the emission peaks at 2.35 eV. Of that relaxation, 0.36 eV is the correction for the cell's size, mostly for the ions' polarisation beyond it. The motion and its forces are only those within the cell. By the forces that set off that motion, the phonons' mean energy is 81 meV. That makes the band 0.82 eV wide at half its height in the cold, and 0.85 eV at 300 K. The classical barrier to capture and the Huang–Rhys factor are too sensitive to the small forces that were left on the initial structure to be given. Any error in HSE06's gap passes into these energies. Stiff modes rule the phonons' mean energy, so a Huang–Rhys factor made from it would be a lower bound. In our tests in GaN, this method's emission peaks were 0.15 to 0.9 eV too low.", "N₂ and O₂ are taken as no richer than at 1000 K and 1 bar, and all else is at 0 K. With the Fermi level less than 1.54 eV below the conduction-band bottom its energy is below zero, so it would form until it had pushed the Fermi level back.", "By this method, the last hole at a charge of +1 is bound hardly more deeply, if at all, than one that traps itself in the perfect crystal, which gains 1.19 eV with its self-interaction avoided. So it may belong or pass to the host, and that charge may not be stable. Each charge's spin was chosen at a k-point that splits degenerate levels, and in PBEsol unless another came close there, so a higher one may be the true one. Only the nearest neighbours are listed, so longer bonds may be left out. HSE06 often makes so wide a gap too narrow, by a few tenths of an eV or, in the widest, by over 2 eV, so levels may lie further from one edge or both than is given, and one just inside the true gap may be missed. The edges' error also passes into the formation energies of charged states, and of those with a shallow or localised carrier.", "With two or more holes, this defect may have a lower structure than the search found, since the atoms around it can then bond or move in more ways than were tried. So the values that this is likeliest to change aren't given, and the others are for the structures that were found."]}, "run_times": {"this_property": ["Our DFT code, r²SCAN single point (60 atoms, 18 k-points): 12 s on 16 vCPUs (AMD EPYC).", "Our DFT code, r²SCAN single point, 4 runs (120 atoms, 1 k-point): from 59 s to 5.6 min (spin-polarised) on 4 vCPUs (Intel Xeon), summing to 9.5 min.", "Our DFT code, HSE06 single point with band energies (60 atoms, 8 k-points, bands at 1 k-point): 2.9 min on 32 vCPUs (AMD EPYC).", "Our DFT code, r²SCAN single point with band energies (60 atoms, 24 k-points, bands at 4 k-points): 21 s on 16 vCPUs (AMD EPYC).", "Our DFT code, r²SCAN DFPT Γ-point phonons, permittivity and Born charges with their ground state (60 atoms, 18 k-points, further k-points of its own for the field's response): 5.3 min on 16 vCPUs (AMD EPYC).", "pydefect, finite-size charge corrections, 13 runs: 2 to 4 s each on 4 vCPUs, summing to 37 s.", "Its runs, timed or not, include those on the perfect crystal, and any on an element, but not those behind its hull of competing phases."]}}